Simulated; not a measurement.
{"formula": "BaPr2MnS5", "space_group": "I4/mcm", "property": "shifts of the vibrations at Γ with pressure", "method": {"name": "harmonic modes at Γ, from force constants by displacements in r²SCAN, in cells with 2% less and more volume, with the shape and atoms relaxed, in the same magnetic order", "program": "Our DFT code, with our own scripts for the modes and their slopes", "known_error": "We haven't tested a magnet's slopes against measurement, but in 14 insulators without moments, half of 62 measured slopes, all under 10 cm⁻¹ per GPa, were met within 0.4."}, "notes": ["A Grüneisen parameter is −d ln ν/d ln V, and a slope is that times the frequency over the bulk modulus, both at zero pressure and 0 K.", "In our tests, two codes' Grüneisen parameters differed by up to 0.15 for lines above 170 cm⁻¹, and mostly by up to 0.4 for those from 90 to 150, and none under 90 was compared. For a line near 90 cm⁻¹ that pressure softens fast, they were −5.9 and −4.4.", "Polar modes are taken at their transverse frequencies.", "Our tests of these vibrations against measurement had no crystal with a partly filled 4f shell in the core.", "The remaining notes are on the crystal's structure and ground state.", "Pr is calculated as trivalent, with its 4f electrons held in the core, so their moment and levels are left out. Its PAW file is pslibrary's, regenerated with an added f projector that was set by agreement with VASP.", "r²SCAN can choose the wrong magnetic order, or give one to a crystal that really has none."], "caution": "The crystal's structure or ground state is in some doubt; see the notes after the results.", "values": {"highest_mode_slope_cm-1_per_GPa": 7.6, "highest_mode_gruneisen_parameter": 1.22, "least_gruneisen_parameter_of_modes_from_50_cm-1": 0.48, "modes": [{"frequency_cm-1": 58, "symmetry": "A2g", "allowed_in": "neither Raman nor infrared", "gruneisen_parameter": 4.3, "slope_cm-1_per_GPa": 4.1, "kinetic_energy_and_motion": "Ba 92%"}, {"frequency_cm-1": 67, "symmetry": "Eg", "allowed_in": "Raman", "gruneisen_parameter": 3.1, "slope_cm-1_per_GPa": 3.3, "kinetic_energy_and_motion": "Ba 74%, Pr 26%"}, {"frequency_cm-1": 70, "symmetry": "A2u", "allowed_in": "infrared", "gruneisen_parameter": 4.4, "slope_cm-1_per_GPa": 5.0, "kinetic_energy_and_motion": "Ba 76%"}, {"frequency_cm-1": 73, "symmetry": "Eg", "allowed_in": "Raman", "gruneisen_parameter": 0.8, "slope_cm-1_per_GPa": 0.9, "kinetic_energy_and_motion": "Pr 48%, Mn 23%, Ba 21%"}, {"frequency_cm-1": 75, "symmetry": "Eu", "allowed_in": "infrared", "gruneisen_parameter": 2.9, "slope_cm-1_per_GPa": 3.5, "kinetic_energy_and_motion": "Ba 74%, Pr 24%"}, {"frequency_cm-1": 77, "symmetry": "B1g", "allowed_in": "Raman", "gruneisen_parameter": 2.6, "slope_cm-1_per_GPa": 3.2, "kinetic_energy_and_motion": "Pr 98%"}, {"frequency_cm-1": 89, "symmetry": "B1u", "allowed_in": "neither Raman nor infrared", "gruneisen_parameter": 1.6, "slope_cm-1_per_GPa": 2.2, "kinetic_energy_and_motion": "Pr 99%"}, {"frequency_cm-1": 90, "symmetry": "A1u", "allowed_in": "neither Raman nor infrared", "gruneisen_parameter": 3.4, "slope_cm-1_per_GPa": 4.9, "kinetic_energy_and_motion": "S 100%"}, {"frequency_cm-1": 97, "symmetry": "Eu", "allowed_in": "infrared", "gruneisen_parameter": 1.3, "slope_cm-1_per_GPa": 2.0, "kinetic_energy_and_motion": "Pr 78%"}, {"frequency_cm-1": 116, "symmetry": "Eg", "allowed_in": "Raman", "gruneisen_parameter": 3.0, "slope_cm-1_per_GPa": 5.7, "kinetic_energy_and_motion": "S 79%; turns MnS₄ groups"}, {"frequency_cm-1": 117, "symmetry": "B2u", "allowed_in": "neither Raman nor infrared", "gruneisen_parameter": 2.7, "slope_cm-1_per_GPa": 5.1, "kinetic_energy_and_motion": "S 100%; turns MnS₄ groups"}, {"frequency_cm-1": 122, "symmetry": "A2g", "allowed_in": "neither Raman nor infrared", "gruneisen_parameter": 2.6, "slope_cm-1_per_GPa": 5.1, "kinetic_energy_and_motion": "Pr 75%, S 19%; stretches Pr–S"}, {"frequency_cm-1": 128, "symmetry": "A1g", "allowed_in": "Raman", "gruneisen_parameter": 1.8, "slope_cm-1_per_GPa": 3.7, "kinetic_energy_and_motion": "Pr 99%"}, {"frequency_cm-1": 129, "symmetry": "Eu", "allowed_in": "infrared", "gruneisen_parameter": 2.4, "slope_cm-1_per_GPa": 5.0, "kinetic_energy_and_motion": "S 86%; stretches Pr–S"}, {"frequency_cm-1": 129, "symmetry": "B2g", "allowed_in": "Raman", "gruneisen_parameter": 0.7, "slope_cm-1_per_GPa": 1.4, "kinetic_energy_and_motion": "Pr 52%, Mn 32%, S 17%"}, {"frequency_cm-1": 131, "symmetry": "Eu", "allowed_in": "infrared", "gruneisen_parameter": 2.4, "slope_cm-1_per_GPa": 5.0, "kinetic_energy_and_motion": "S 60%, Pr 20%, Mn 17%; stretches Pr–S"}, {"frequency_cm-1": 136, "symmetry": "A2u", "allowed_in": "infrared", "gruneisen_parameter": 2.1, "slope_cm-1_per_GPa": 4.6, "kinetic_energy_and_motion": "S 96%; stretches Pr–S"}, {"frequency_cm-1": 150, "symmetry": "B1g", "allowed_in": "Raman", "gruneisen_parameter": 2.0, "slope_cm-1_per_GPa": 4.8, "kinetic_energy_and_motion": "S 98%; bends MnS₄ groups"}, {"frequency_cm-1": 152, "symmetry": "Eg", "allowed_in": "Raman", "gruneisen_parameter": 2.1, "slope_cm-1_per_GPa": 5.2, "kinetic_energy_and_motion": "S 64%, Mn 22%; shifts MnS₄ groups"}, {"frequency_cm-1": 154, "symmetry": "A2u", "allowed_in": "infrared", "gruneisen_parameter": 1.1, "slope_cm-1_per_GPa": 2.7, "kinetic_energy_and_motion": "S 76%, Pr 17%"}, {"frequency_cm-1": 157, "symmetry": "A2g", "allowed_in": "neither Raman nor infrared", "gruneisen_parameter": 0.8, "slope_cm-1_per_GPa": 2.0, "kinetic_energy_and_motion": "S 81%, Pr 17%; turns MnS₄ groups"}, {"frequency_cm-1": 157, "symmetry": "B1u", "allowed_in": "neither Raman nor infrared", "gruneisen_parameter": 1.5, "slope_cm-1_per_GPa": 3.8, "kinetic_energy_and_motion": "S 100%; bends MnS₄ groups"}, {"frequency_cm-1": 159, "symmetry": "Eu", "allowed_in": "infrared", "gruneisen_parameter": 1.3, "slope_cm-1_per_GPa": 3.4, "kinetic_energy_and_motion": "Mn 40%, S 35%, Pr 24%"}, {"frequency_cm-1": 173, "symmetry": "Eg", "allowed_in": "Raman", "gruneisen_parameter": 0.8, "slope_cm-1_per_GPa": 2.2, "kinetic_energy_and_motion": "S 67%, Mn 23%; bends MnS₄ groups"}, {"frequency_cm-1": 193, "symmetry": "B2g", "allowed_in": "Raman", "gruneisen_parameter": 1.86, "slope_cm-1_per_GPa": 5.8, "kinetic_energy_and_motion": "S 54%, Pr 32%; shifts MnS₄ groups"}, {"frequency_cm-1": 200, "symmetry": "A2u", "allowed_in": "infrared", "gruneisen_parameter": 0.6, "slope_cm-1_per_GPa": 1.9, "kinetic_energy_and_motion": "Mn 54%, Pr 27%, S 18%"}, {"frequency_cm-1": 210, "symmetry": "A1g", "allowed_in": "Raman", "gruneisen_parameter": 1.02, "slope_cm-1_per_GPa": 3.5, "kinetic_energy_and_motion": "S 100%; bends MnS₄ groups"}, {"frequency_cm-1": 212, "symmetry": "Eu", "allowed_in": "infrared", "gruneisen_parameter": 1.97, "slope_cm-1_per_GPa": 6.7, "kinetic_energy_and_motion": "S 95%; stretches Pr–S"}, {"frequency_cm-1": 212, "symmetry": "A1u", "allowed_in": "neither Raman nor infrared", "gruneisen_parameter": 1.12, "slope_cm-1_per_GPa": 3.9, "kinetic_energy_and_motion": "S 100%; bends MnS₄ groups"}, {"frequency_cm-1": 214, "symmetry": "B2g", "allowed_in": "Raman", "gruneisen_parameter": 0.48, "slope_cm-1_per_GPa": 1.6, "kinetic_energy_and_motion": "S 51%, Mn 33%, Pr 16%; bends MnS₄ groups"}, {"frequency_cm-1": 248, "symmetry": "Eu", "allowed_in": "infrared", "gruneisen_parameter": 1.44, "slope_cm-1_per_GPa": 5.8, "kinetic_energy_and_motion": "S 98%; stretches Pr–S"}, {"frequency_cm-1": 338, "symmetry": "Eg", "allowed_in": "Raman", "gruneisen_parameter": 1.62, "slope_cm-1_per_GPa": 8.9, "kinetic_energy_and_motion": "S 81%, Mn 18%; stretches Mn–S antisymmetrically"}, {"frequency_cm-1": 360, "symmetry": "B1u", "allowed_in": "neither Raman nor infrared", "gruneisen_parameter": 1.02, "slope_cm-1_per_GPa": 6.0, "kinetic_energy_and_motion": "S 99%; stretches Mn–S symmetrically"}, {"frequency_cm-1": 363, "symmetry": "Eu", "allowed_in": "infrared", "gruneisen_parameter": 1.36, "slope_cm-1_per_GPa": 8.0, "kinetic_energy_and_motion": "S 86%; stretches Mn–S antisymmetrically"}, {"frequency_cm-1": 369, "symmetry": "A1g", "allowed_in": "Raman", "gruneisen_parameter": 0.98, "slope_cm-1_per_GPa": 5.9, "kinetic_energy_and_motion": "S 99%; stretches Mn–S symmetrically"}, {"frequency_cm-1": 372, "symmetry": "A2u", "allowed_in": "infrared", "gruneisen_parameter": 1.3, "slope_cm-1_per_GPa": 7.8, "kinetic_energy_and_motion": "S 75%, Mn 25%; stretches Mn–S antisymmetrically"}, {"frequency_cm-1": 385, "symmetry": "B2g", "allowed_in": "Raman", "gruneisen_parameter": 1.22, "slope_cm-1_per_GPa": 7.6, "kinetic_energy_and_motion": "S 78%, Mn 21%; stretches Mn–S antisymmetrically"}], "bulk_modulus_GPa": 62, "percent_change_of_axes_for_1_percent_of_volume": {"a": 0.33, "c": 0.34}}, "structure": {"cell": {"a": 7.963, "c": 13.801}, "sites": [["Ba", "4a", 0, 0, 0.25], ["Pr", "8h", 0.1618, 0.6618, 0], ["Mn", "4b", 0, 0.5, 0.25], ["S", "4c", 0, 0, 0], ["S", "16l", 0.1508, 0.6508, 0.3659]], "relaxed_in": "r²SCAN", "starting_structure": "a measured one from the Crystallography Open Database"}, "ground_state": {"method": "r²SCAN", "program": "our DFT code", "energy_above_hull_meV_per_atom": 0, "magnetic_order_without_4f_moments": "antiferromagnetic"}, "notes_on_the_results": {"notes": ["A separate calculation of its harmonic spectrum, by frozen waves, found no imaginary mode at its own wavevectors.", "The remaining notes are on the crystal's structure and ground state.", "Without a U, the gap in r²SCAN of a compound with moments on an open d shell can be several times too narrow."]}, "run_times": {"this_property": ["Our DFT code, r²SCAN relaxation in a fixed cell, 5 runs (18 atoms, 5×5×5 k-mesh, spin-polarised): from 19 s (1 step) to 44 s (4 steps) on 16 vCPUs (AMD EPYC), summing to 2.6 min.", "Our DFT code, r²SCAN finite-difference Γ-point phonons with their ground state, 3 runs (18 atoms, 32 k-points, spin-polarised): 3.1 to 9.0 min each on 16 vCPUs, summing to 18 min.", "Together these used 5.5 vCPU-hours."]}}